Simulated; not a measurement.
{"formula": "InGeS3", "space_group": "P-31m", "property": "point defect", "of": {"defect": "interstitial H"}, "method": {"name": "DD-RSH-CAM supercell at one k-point, with the atoms held where r²SCAN+rVV10 left them after a search in PBEsol, and corrected for its size", "program": "VASP 6.6.1, with our DFT code for the band gap and the permittivities, and pydefect 0.10.1 for the correction", "known_error": "Hydrogen's levels were 0.13 eV from measured ones on average in eight semiconductors."}, "notes": ["Charges from +1 to −3 were calculated, in a supercell of 60 atoms whose images lie 10.9 Å apart. There, at one mean-value k-point, away from Γ, VASP relaxed 18 defect structures with PBEsol, and then, with r²SCAN+rVV10, the best at each charge that the defect held. A relaxation stops, often at its first step in the second functional, once it is predicted to gain under 4 meV more in the first or 8 meV in the second, and that gain is counted. One that runs out of steps may have up to 50 meV left. The size correction (after Kumagai and Oba) uses a static permittivity of 5.4 to 15.0 by axis.", "Only its likeliest places were calculated, so a lower one may have been missed. Only the nearest neighbours are listed, so longer bonds may be left out.", "The remaining notes are on the crystal's structure and ground state.", "The gap in r²SCAN+rVV10 is typically 20 to 30% too narrow, by our tests."], "caution": "The crystal's structure or ground state is in some doubt; see the notes after the results.", "values": {"host_band_gap_eV": 2.21, "stable_charges": [1, -1], "transition_levels": [{"charges": "+1/-1", "above_valence_band_eV": 1.79, "below_conduction_band_eV": 0.42}]}, "structure": {"cell": {"a": 6.298, "c": 6.549}, "sites": [["In", "2c", "1/3", "2/3", 0], ["Ge", "2e", 0, 0, 0.1782], ["S", "6k", 0.3433, 0, 0.2581]], "relaxed_in": "r²SCAN+rVV10", "starting_structure": "a calculated one from the Alexandria database"}, "ground_state": {"method": "r²SCAN+rVV10", "program": "our DFT code", "energy_above_hull_meV_per_atom": 6, "magnetic_order": "none"}, "notes_on_the_results": {"notes": ["VASP then ran DD-RSH-CAM on five of the defect's structures and on the perfect cell, with the atoms held. Those are the states that were stable in r²SCAN or might become so, and the hybrid hasn't tested any other charge. The valence-band top is the perfect cell's highest level, moved by r²SCAN's step from its k-point to the true top, and the gap of 2.2 eV is DD-RSH-CAM's by our DFT code. DD-RSH-CAM's share of exact exchange falls from 100% at short range to 15% at long range, which is the inverse of the crystal's electronic permittivity, and is half way between at 0.4 Å.", "As the Fermi level rises through the gap, the defect's charge goes from +1 to −1. (+1/−1) lies 1.79 eV above the valence-band top and 0.42 eV below the conduction-band bottom. It takes more than one electron at once (negative U), and there the charge 0 lies 0.40 eV higher by a hydrogen-like estimate.", "Counting from the valence-band top, the study from r²SCAN+rVV10's energies, in HSE06's gap of 1.9 eV, has (+1/−1) at 1.44 eV. That puts (+1/−1) 0.47 eV below HSE06's conduction-band bottom.", "At a charge of +1, it has 1 S at 1.38 Å. At a charge of −1, it has 2 Ge at 1.75 Å.", "The remaining notes are on the crystal's structure and ground state.", "The crystal lies 6 meV per atom above another structure of this formula, one from our own calculations in space group R-3."]}, "run_times": {"this_property": ["Our DFT code, r²SCAN DFPT permittivity and Born charges with their ground state (10 atoms, 81 k-points, further k-points of its own for the field's response): 16 s on 16 vCPUs (AMD EPYC).", "Our DFT code, RPA@r²SCAN dielectric matrix at one q-point with its ground state (10 atoms, 3 k-points, 938 empty bands, 150 eV screening cutoff): 17 s on 16 vCPUs (AMD EPYC).", "Our DFT code, DD-RSH-CAM single point (10 atoms, 81 k-points): 45 s on 16 vCPUs (AMD EPYC).", "Our DFT code, DD-RSH-CAM's screened stand-in single point with band energies (10 atoms, 81 k-points, bands at 1 k-point): 85 s on 16 vCPUs (Intel Xeon).", "Our DFT code, r²SCAN single point, 2 runs (10 atoms): 7 s (4×4×4 k-mesh) and 10 s (192 k-points) on 4 vCPUs (AMD EPYC).", "Our DFT code, r²SCAN single point with band energies, 2 runs (10 atoms, 4×4×4 k-mesh): 9 s (bands at 15 k-points) and 14 s (bands at 63 k-points) on 4 vCPUs (AMD EPYC).", "Our DFT code, HSE06 single point with band energies (10 atoms, 81 k-points, bands at 1 k-point): 60 s on 16 vCPUs (Intel Xeon).", "Our DFT code, r²SCAN single point with band energies (10 atoms, 96 k-points, bands at 4 k-points): 8 s on 4 vCPUs (Intel Xeon).", "Our DFT code, r²SCAN DFPT Γ-point phonons, permittivity and Born charges with their ground state (10 atoms, 81 k-points, further k-points of its own for the field's response): 93 s on 4 vCPUs (Intel Xeon 6975P-C).", "pydefect, finite-size charge corrections, 35 runs: 2 to 5 s each on 4 vCPUs, summing to 1.7 min.", "Its runs, timed or not, include those on the perfect crystal, and the semilocal search for the defect's structures."]}}